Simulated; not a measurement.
{"formula": "RaPt2S4", "space_group": "P2_1/m", "property": "refractive index and optical absorption", "method": {"name": "r²SCAN by independent particles, moved to HSE06's gap, without excitons, local fields, phonons or spin–orbit coupling", "program": "dft", "known_error": "In our tests on 54 crystals with direct gaps over 1.2 eV, it missed the refractive index measured below the gap by 3% on average, while Abbe numbers were about a quarter too high, and absorption near the edge was often only half the measured."}, "notes": ["If p, d or f levels of Pt form a band edge, spin–orbit coupling mixes them, which can brighten a weak or forbidden transition, though not one that parity forbids, and can shrink the spread between polarisations.", "The onsets share the error of HSE06's gap. In our tests on nine compounds of Pd, Pt or Ir without moments, none an oxide, fluoride or chloride, HSE06 missed the measured gap by 0.3 eV on average, either way.", "Coordinates of k are in the reciprocal axes of the conventional cell.", "The remaining notes are on the crystal's structure and ground state.", "Nearly all the compounds of Ra from which the hull is built are copies of like elements' compounds, so a missing competing phase is likelier than usual.", "The gap in r²SCAN is typically 20 to 30% too narrow, by our tests."], "values": {"refractive_index_at_long_wavelengths": 2.79, "electronic_permittivity": 7.81, "refractive_index_at_589_nm": 3.16, "refractive_index_at_589_nm_by_polarisation": {"perpendicular to the ab plane": 2.91, "along b": 3.15, "along a": 3.4}, "birefringence_at_long_wavelengths": 0.247, "birefringence_at_589_nm": 0.498, "abbe_number": null, "onset_of_direct_absorption_at_1_per_μm_eV": 2.31, "onset_above_band_gap_eV": 0.16, "onset_of_direct_absorption_at_10_per_μm_eV": 2.84, "direct_absorption_at_589_nm_per_μm": 0, "efficiency_of_an_ideal_solar_cell_0.5_μm_thick_by_direct_absorption_percent": 14.8}, "structure": {"cell": {"a": 6.939, "b": 6.956, "c": 7.227, "beta": 110.5}, "sites": [["Ra", "2e", 0.2737, 0.25, 0.4901], ["Pt", "2a", 0, 0, 0], ["Pt", "2e", 0.5086, 0.25, 0.0057], ["S", "2e", 0.0123, 0.25, 0.7901], ["S", "2e", 0.7829, 0.25, 0.5098], ["S", "4f", 0.3599, 0.4974, 0.1267]], "relaxed_in": "r²SCAN", "starting_structure": "a guess, made by putting other elements into another crystal's structure, with its cell estimated from like compounds, by learned potentials and a fit to DFT's volumes"}, "ground_state": {"method": "r²SCAN", "program": "dft", "energy_above_hull_meV_per_atom": 0, "magnetic_order": "none"}, "notes_on_the_results": {"notes": ["Every transition is moved up by 0.73 eV, which makes the least direct gap 2.31 eV, as in HSE06. The band gap in HSE06 is 2.15 eV, and without phonons nothing is absorbed between the two.", "The transition across r²SCAN's least direct gap, at a point near k = (0.43, 0, −0.34), is weak: its Kane energy 2|p|²/m is 0.80 eV, as a mean over polarisations. The first transition at that point whose mean Kane energy is 1 eV or more lies 0.98 eV higher.", "Some polarisation reaches 1 per μm at 2.31 eV, and at 2.60 eV all of them do, a spread of 0.29 eV. The first polarisation lies at 14° from a and the last along b, 90° apart.", "Up to 9 eV, the mean ε₂, smoothed by 0.1 eV, has peaks of 11 at 3.4 eV and 7.6 at 7.1 eV.", "The mean index rises by 0.3268 from 656 to 486 nm, for an Abbe number of 6.6, which doesn't count, since the crystal absorbs at or near those wavelengths.", "Sunlight (AM1.5G) offers 11.5 mA/cm² above the band gap of 2.15 eV, of which a film 500 nm thick on a mirror, with no reflection at its front, absorbs 8.7 by direct transitions. With only the radiative loss of a perfect absorber with that gap, a film's efficiency would be 14.8%."]}, "run_times": {"this_property": ["HSE06 single point with band energies (14 atoms, 48 k-points, bands at 6 k-points): 58 s on 32 vCPUs (Intel Xeon).", "r²SCAN single point with independent-particle optics, 2 runs (14 atoms, 48 k-points): 79 s (1 k-point for the optics, 54 empty bands) and 29 min (91 empty bands, k·p interpolation between the k-points) on 4 vCPUs (Intel Xeon).", "Together these used 2.6 vCPU-hours."]}}